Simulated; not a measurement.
{"formula": "LiLaBiH", "space_group": "P4/nmm", "property": "relaxed structure and formation energy", "method": {"name": "r²SCAN", "program": "our DFT code", "known_error": "On compounds other than oxides and halides in our tests, it missed measured formation enthalpies by 0.06 eV per atom and volumes by 1.6% on average. Its competing phases and elements may have used any of our builds. Put on one zero, their energies agreed within 0.13 meV per atom in nine of ten, but about one magnetic run in fifty ended in another state."}, "notes": ["A learned potential took the relaxation's first steps, and DFT finished it. No distortion of lower symmetry was looked for, except any that an order of spins or orbitals brings, so the crystal may be unstable against one.", "The values with spin–orbit coupling rest on a further run, with no atom moved. All the others leave it out. In our tests on six compounds, our DFT code and VASP differed by 0.01 eV per atom on average in the coupling's effect on the formation energy.", "The hull is built from a list of measured and predicted phases of these elements, in the same method. Most of those were relaxed by a learned potential and then loosely by DFT, which in a few left the potential's cell as it was.", "Without spin–orbit coupling, which lowers free atoms of Tl, Pb, Bi and Po, the cohesive energy is too high.", "The formation energy leaves out zero-point energy, which matters with so much hydrogen.", "The formation energy is relative to bcc Li, double hcp La, rhombohedral Bi and H₂ molecules.", "Our list of phases has no other structure of this formula, so none was compared.", "Its two gaps alone don't show whether spin–orbit coupling has inverted the bands.", "Without spin–orbit coupling, the gap in r²SCAN of a compound of Pb, Bi or Po can be far wider than the real one, as it is in PbTe and Bi₂Te₃.", "With spin–orbit coupling a gap in r²SCAN is usually too narrow, unless the bands are inverted, so it needn't be nearer the real one than the gap without."], "caution": "Some of these results are doubtful; see the notes after them.", "values": {"formation_energy_eV_per_atom": -0.924, "energy_above_hull_meV_per_atom": 0, "cohesive_energy_eV_per_atom": 3.46, "band_gap_eV": 0.51, "gap_is_direct": false, "least_direct_gap_eV": 0.54, "density_g_per_cm3": 7.0, "volume_Å3_per_atom": 21.1, "magnetic_order": "none", "formation_energy_with_spin_orbit_eV_per_atom": -0.911, "band_gap_with_spin_orbit_eV": 0.2, "least_direct_gap_with_spin_orbit_eV": 0.23, "dimensions_of_bonding": 3, "is_polar": false, "nearest_neighbours_Å": {"La–H": 2.49, "Li–Bi": 2.86}, "neighbours": {"Li": "4 Bi at 2.86 Å and 4 Li at 3.14 Å", "La": "4 H at 2.49 Å, 5 Bi (4 at 3.41 and 1 at 3.61 Å), 4 Li at 3.86 Å and 4 La at 3.87 Å", "Bi": "4 Li at 2.86 Å and 5 La (4 at 3.41 and 1 at 3.61 Å)", "H": "4 La at 2.49 Å [HLa₄ tetrahedron, angles 102 to 126°]"}, "lowest_mixture_of_other_formulas": [{"formula": "LaBi", "space_group": "Fm-3m", "share_of_atoms": 0.5, "formation_energy_eV_per_atom": -1.312, "structure_is_from": "the Materials Project"}, {"formula": "LiH", "space_group": "Fm-3m", "share_of_atoms": 0.5, "formation_energy_eV_per_atom": -0.468, "structure_is_from": "the Materials Project"}], "energy_above_that_mixture_meV_per_atom": -34}, "structure": {"origin_choice": 2, "cell": {"a": 4.439, "c": 8.567}, "sites": [["Li", "2a", 0.75, 0.25, 0], ["La", "2c", 0.25, 0.25, 0.3679], ["Bi", "2c", 0.25, 0.25, 0.7889], ["H", "2b", 0.75, 0.25, 0.5]], "relaxed_in": "r²SCAN", "before_relaxation": {"source": "a calculated one from the Alexandria database", "space_group": "P4/nmm", "origin_choice": 2, "cell": {"a": 4.451, "c": 8.516}, "sites": [["Li", "2a", 0.75, 0.25, 0], ["La", "2c", 0.25, 0.25, 0.369], ["Bi", "2c", 0.25, 0.25, 0.7874], ["H", "2b", 0.75, 0.25, 0.5]]}}, "notes_on_the_results": {"notes": ["With a gap as narrow as this crystal's, r²SCAN can put the wrong valley lowest, as it does in Ge.", "Through its 4 H, La shares edges with 4 La, and corners with 4 La (La–H–La 126°). That count leaves out Li and Bi.", "The relaxed crystal is itself among the listed phases, one from Alexandria.", "No moments survive from a start with parallel spins.", "The band gap is indirect, from Z to Γ. The least direct gap lies at Z."]}, "run_times": {"relaxation_and_ground_state": ["The learned potential PET-MAD, first guess at the structure, which DFT may not use (8 atoms): 11 s on 4 vCPUs (AMD EPYC).", "Our DFT code, r²SCAN single point, 4 runs (8 atoms): from 4 s (75 k-points, spin-polarised) to 12 s (288 k-points) on 4 vCPUs, summing to 30 s.", "Our DFT code, r²SCAN relaxation (8 atoms, 128 k-points, 6 steps): 21 s on 4 vCPUs (Intel Xeon).", "Our DFT code, r²SCAN single point with band energies, 2 runs (8 atoms, 128 k-points): 13 s (bands at 20 k-points) and 17 s (bands at 92 k-points) on 4 vCPUs (Intel Xeon).", "Our DFT code, r²SCAN+SOC single point with band energies (8 atoms, 64 k-points, bands at 11 k-points): 9 s on 4 vCPUs (AMD EPYC).", "Our DFT code, r²SCAN+SOC single point with band energies (8 atoms, 64 k-points, with a search for the band edges over many further k-points): 12 s on 16 vCPUs (Intel Xeon).", "Together these used 9.9 vCPU-minutes."]}}